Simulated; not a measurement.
{"formula": "LaBiCu2O2Te2", "space_group": "P4mm", "property": "electronic permittivity and Born charges", "method": {"name": "HSE06 perturbation theory, with the ions held, on the structure from r²SCAN", "program": "dft", "known_error": "In our tests of HSE06 on 19 crystals without moments, the electronic permittivity was typically 2% from the measured one, and at worst 35% too low."}, "notes": ["The structure's stability wasn't tested in HSE06.", "The remaining notes are on the crystal's structure and ground state.", "r²SCAN puts Cu's and Ag's filled d levels too high, so such a compound's gap is typically 0.6 to 1.1 eV too narrow, and can close.", "With spin–orbit coupling a gap in r²SCAN is usually too narrow, so it needn't be nearer the real one than the gap without."], "caution": "Some of these results are doubtful; see the notes after them.", "structure": {"cell": {"a": 4.113, "c": 9.483}, "sites": [["La", "1a", 0, 0, 0], ["Bi", "1b", 0.5, 0.5, 0.2513], ["Cu", "2c", 0.5, 0, 0.6305], ["O", "2c", 0.5, 0, 0.1307], ["Te", "1a", 0, 0, 0.4556], ["Te", "1b", 0.5, 0.5, 0.8058]], "relaxed_in": "r²SCAN", "starting_structure": "a calculated one from the Open Quantum Materials Database"}, "values": {"electronic_permittivity": null, "refractive_index": null, "principal_refractive_indices": null, "birefringence": null, "reflectance_below_the_gap": null, "electronic_polarisability_Å3_per_formula_unit": null, "electronic_permittivity_tensor": null, "born_charges_e": null}, "ground_state": {"method": "r²SCAN", "program": "dft", "energy_above_hull_meV_per_atom": 60, "magnetic_order": "none"}, "notes_on_the_results": {"notes": ["The numbers that follow are only as calculated, and are too unsure to count as results. The response to a field didn't converge with the k-points of our usual mesh, and no finer one was run.", "Electronic permittivity ε∞, with the ions held: 10.55 in the plane of a and b and 8.77 along c, with a mean of 9.96. Well below the gap and above the vibrations, the mean gives a refractive index of 3.155, and the birefringence is 0.286, with the lower index for a field along c.", "Born charges in e, as means over directions: La +4.91 (principal values +4.40, +4.40 and +5.93), Bi +6.29 (principal values +4.88, +7.00 and +7.00), Cu +1.03 (principal values +0.92, +0.94 and +1.23), O −3.96 (principal values −4.75, −4.00 and −3.12), Te1 −2.88 (principal values −3.18, −3.18 and −2.27), Te2 −2.47.", "Where the gap without exact exchange is narrow or closed, as it is here, HSE06's electronic permittivity can be far off.", "Spin–orbit coupling closes the gap in r²SCAN, so these values, which leave it out, may be far off.", "The remaining notes are on the crystal's structure and ground state.", "In a separate calculation of its elastic constants at 0 K, a strain lowered the structure's energy, so it came out mechanically unstable. These values are for it undistorted."]}, "run_times": {"this_property": ["HSE06 single point (8 atoms, 64 k-points): 16 s on 16 vCPUs (AMD EPYC).", "HSE06 DFPT permittivity and Born charges with their ground state (8 atoms, 64 k-points): 12 min on 16 vCPUs (Intel Xeon).", "Together these used 3.1 vCPU-hours."]}}